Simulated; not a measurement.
{"material": "GdSi on BeTe(110)", "family": "semiconductors under one contact", "design": {"semiconductor": "BeTe", "face": "(110)", "contact": "GdSi"}, "name": "GdSi on BeTe(110)", "semiconductor": "BeTe", "semiconductor_face": "(110)", "contact": "GdSi", "contact_structure": "FeB type", "contact_space_group": "Pnma", "spin": "none, so any magnetic order is left out", "terminating_element": null, "segregated_element": null, "method": "Periodic cells of alternating semiconductor and contact, each with two interfaces and its own orientation of the contact, which takes the strain. The learned potential PET-MAD chose each cell's endings and arrangement. Our DFT code then relaxed all but the semiconductor's middle in r²SCAN (PAW, 480 eV). A barrier joins r²SCAN's Fermi level to the bulk's HSE06 band edges through the electrostatic potential in that middle, with spin–orbit coupling in the valence edge. It and the interface energy are means of the cell's two interfaces. The interface energy is against the bulk semiconductor and the strained contact, whose strain energy is the learned potential's, at the chemical potentials given, which are in the middle of any range that is left free, and against the pure element for any added atoms. That with no reservoir has each cell at the potentials that favour it least, of those that the two crystals allow. A relaxation has settled once its forces are under 0.12 eV/Å and the next step promises under 0.03 eV, or once they are under 0.35 eV/Å and two steps have gained under 0.03 eV.", "check_against_measurements": {"summary": "The calculated electron barriers were compared with 84 published values, for cleanly laid metals and a few silicides on 16 semiconductors, and their difference between two semiconductors under one contact was 0.42 eV off (root mean square), or 0.38 eV without two partly finished cases. Diamond, SiC, GaN and ZnO were then set aside, as their barriers had been 0.6 to 1.2 eV off in separate checks of changing the contact, and on the other eleven it was 0.30 eV off, against 0.58 eV for predicting none, with barriers that were 0.16 eV too low on average, and nearly 0.4 eV on ZnS, ZnTe and CdTe. The difference between two contacts on one III–V crystal was worse than predicting none, and so was that between two nitrides or other such compounds on Si or Ge. On Ge, counting a later comparison, six of the seven contacts that were calculated under 0.35 eV measure 0.49 to 0.60. The ordered alloys, InAs, GaSb, AlSb, AlP, BP, BAs, BeTe, CdSe, the polar faces of CdS, compound contacts on any of these but Si and Ge, hole barriers, interface energies and the effect of changing the face are unchecked.", "properties": {"electron barrier": {"bar": "missed, with an error in a change of 0.42 eV, against a bar of 0.40 and 1.50 for predicting no change, once two partly finished cases are counted", "least_change_taken_as_resolved": "0.45 eV"}}, "failed": {"a barrier's change between two contacts on one III–V crystal": "an error in a change of 0.22 eV, against a bar of 0.40 and 0.17 for predicting no change", "a barrier's change between two nitrides or other such compounds on Si or Ge": "an error in a change of 0.36 eV, against a bar of 0.40 and 0.26 for predicting no change"}}, "known_limit": "Where our DFT code holds a lanthanide's 4f shell in the core, it uses pslibrary's PAW files with an added f projector. That projector was set by agreement with VASP, so a repeat in VASP isn't wholly independent.", "notes": ["the 4f electrons of Gd are held in the core, as for a trivalent atom", "every interface is clean and at 0 K; the search lets the outer 3 to 4 Å of each crystal mix, which for a reactive metal can take up most or all of the contact, as that may be only 11 Å thick", "the search is short and can miss the lowest arrangement, and the barriers have no image lowering or band bending", "the k-mesh is shifted to leave out the zone's centre, so states at a band's very edge aren't sampled; a negative barrier means that the Fermi level lies in the band, and its size is rough", "VASP supplied the band edges' small steps from the k-mesh to the true extrema, and the spin–orbit shift", "the learned potential was given Y in place of Gd"], "caution": "Some of these results are doubtful; see the notes after them.", "electron_barrier_eV": 1.36, "hole_barrier_eV": 1.05, "hse06_band_gap_eV": 2.41, "interface_energy_J_per_m2": -0.71, "interface_energy_with_no_reservoir_J_per_m2": 0.25, "values_are": "means over the cells", "cells_without_a_result": 0, "barrier_standard_error_eV": 0.1, "barrier_standard_error_is": "from the 0.14 eV by which such a contact's cells usually scatter", "chemical_potentials_against_the_elements_eV": {"Be": -0.47, "Te": -0.47, "Gd": -0.91, "Si": -0.91}, "cells": [{"contact_face": "(100)", "contact_strains_percent": [3.7, -1.7], "area_angstrom2": 45.3, "formula": "Be22Gd16Si12Te26", "electron_barrier_eV": 1.32, "hole_barrier_eV": 1.09, "interface_energy_J_per_m2": -0.91, "k_mesh": [4, 4, 1], "largest_force_eV_per_angstrom": 0.077, "relaxation_settled": true, "thickest_mixed_layer_angstrom": 0.0, "contact_atoms": 28, "contact_atoms_over_3.6_angstrom_from_the_semiconductors": 20, "structure_from_the_learned_potential": {"lattice_angstrom": [[4.002, 5.66, 0.0], [-4.002, 5.66, 0.0], [1.987, 1.252, 38.627]], "species": ["Si", "Si", "Si", "Si", "Gd", "Gd", "Gd", "Gd", "Te", "Te", "Te", "Te", "Be", "Be", "Be", "Be", "Te", "Te", "Te", "Te", "Be", "Be", "Te", "Te", "Be", "Be", "Te", "Te", "Be", "Be", "Te", "Te", "Be", "Be", "Te", "Te", "Be", "Be", "Te", "Te", "Be", "Be", "Te", "Te", "Be", "Be", "Te", "Te", "Be", "Be", "Be", "Be", "Te", "Te", "Te", "Te", "Gd", "Gd", "Gd", "Gd", "Si", "Si", "Si", "Si", "Gd", "Gd", "Gd", "Gd", "Si", "Si", "Si", "Si", "Gd", "Gd", "Gd", "Gd"], "cartesian_positions_angstrom": [[0.008, 0.268, -15.723], [0.008, 5.929, -15.723], [2.006, 7.355, -15.011], [-1.996, 7.355, -15.011], [2.007, 4.463, -14.184], [-1.995, 4.463, -14.184], [0.006, 7.213, -12.833], [0.006, 1.553, -12.833], [0.005, 10.029, -11.918], [0.005, 4.368, -11.918], [-1.996, 7.101, -10.088], [2.006, 7.101, -10.088], [0.005, 11.337, -9.864], [0.005, 5.677, -9.864], [-2.0, 8.482, -8.02], [2.003, 8.482, -8.02], [0.002, 9.877, -7.968], [0.002, 4.217, -7.968], [-2.001, 7.075, -6.004], [2.001, 7.075, -6.004], [-4.002, 5.66, -6.004], [0.0, 5.66, -6.004], [0.0, 9.905, -4.002], [0.0, 4.245, -4.002], [-2.001, 8.49, -4.002], [-2.001, 2.83, -4.002], [-2.001, 7.075, -2.001], [2.001, 7.075, -2.001], [0.0, 0.0, -2.001], [0.0, 5.66, -2.001], [0.0, 9.905, 0.0], [0.0, 4.245, 0.0], [2.001, 2.83, 0.0], [-2.001, 2.83, 0.0], [-2.001, 7.075, 2.001], [2.001, 7.075, 2.001], [-4.002, 5.66, 2.001], [0.0, 5.66, 2.001], [0.0, 9.905, 4.002], [0.0, 4.245, 4.002], [2.001, 2.83, 4.002], [-2.001, 2.83, 4.002], [-2.001, 7.075, 6.004], [2.001, 7.075, 6.004], [-4.002, 5.66, 6.004], [0.0, 5.66, 6.004], [-0.002, 9.878, 7.971], [-0.002, 4.218, 7.971], [1.998, 8.482, 8.017], [-2.004, 8.482, 8.017], [-0.003, 11.335, 9.87], [-0.003, 5.675, 9.87], [1.998, 7.097, 10.082], [-2.004, 7.096, 10.082], [-0.007, 10.029, 11.915], [-0.007, 4.369, 11.915], [-0.007, 7.224, 12.825], [-0.007, 1.564, 12.825], [1.994, 4.364, 14.178], [-2.008, 4.364, 14.178], [-2.006, 7.122, 15.004], [1.997, 7.122, 15.004], [-0.008, 2.893, 15.71], [-0.008, 8.553, 15.71], [-0.008, 5.709, 16.812], [-0.008, 11.369, 16.812], [1.993, 8.537, 17.911], [-2.009, 8.537, 17.911], [1.993, 5.756, 19.021], [-2.01, 5.756, 19.021], [-0.007, 9.977, 19.602], [-0.007, 4.317, 19.602], [-0.008, 7.198, 20.709], [-0.008, 1.538, 20.709], [-2.01, 4.366, 21.814], [1.993, 4.366, 21.814]]}, "structure_relaxed_in_r2scan": {"lattice_angstrom": [[4.002, 5.66, 0.0], [-4.002, 5.66, 0.0], [1.99, 1.221, 38.763]], "species": ["Si", "Si", "Si", "Si", "Gd", "Gd", "Gd", "Gd", "Te", "Te", "Te", "Te", "Be", "Be", "Be", "Be", "Te", "Te", "Te", "Te", "Be", "Be", "Te", "Te", "Be", "Be", "Te", "Te", "Be", "Be", "Te", "Te", "Be", "Be", "Te", "Te", "Be", "Be", "Te", "Te", "Be", "Be", "Te", "Te", "Be", "Be", "Te", "Te", "Be", "Be", "Be", "Be", "Te", "Te", "Te", "Te", "Gd", "Gd", "Gd", "Gd", "Si", "Si", "Si", "Si", "Gd", "Gd", "Gd", "Gd", "Si", "Si", "Si", "Si", "Gd", "Gd", "Gd", "Gd"], "cartesian_positions_angstrom": [[0.004, 0.294, -15.724], [0.004, 5.955, -15.724], [2.006, 7.355, -15.089], [-1.996, 7.355, -15.089], [2.005, 4.454, -14.194], [-1.997, 4.454, -14.194], [0.004, 7.196, -12.845], [0.004, 1.536, -12.845], [0.005, 10.015, -11.889], [0.005, 4.355, -11.889], [-1.998, 7.099, -10.056], [2.005, 7.099, -10.056], [0.003, 11.342, -9.865], [0.004, 5.682, -9.865], [-1.999, 8.488, -8.024], [2.003, 8.488, -8.024], [0.002, 9.887, -7.96], [0.002, 4.227, -7.96], [-2.001, 7.075, -6.004], [2.001, 7.075, -6.004], [-4.002, 5.66, -6.004], [0.0, 5.66, -6.004], [0.0, 9.905, -4.002], [0.0, 4.245, -4.002], [-2.001, 8.49, -4.002], [-2.001, 2.83, -4.002], [-2.001, 7.075, -2.001], [2.001, 7.075, -2.001], [0.0, 0.0, -2.001], [0.0, 5.66, -2.001], [0.0, 9.905, 0.0], [0.0, 4.245, 0.0], [2.001, 2.83, 0.0], [-2.001, 2.83, 0.0], [-2.001, 7.075, 2.001], [2.001, 7.075, 2.001], [-4.002, 5.66, 2.001], [0.0, 5.66, 2.001], [0.0, 9.905, 4.002], [0.0, 4.245, 4.002], [2.001, 2.83, 4.002], [-2.001, 2.83, 4.002], [-2.001, 7.075, 6.004], [2.001, 7.075, 6.004], [-4.002, 5.66, 6.004], [0.0, 5.66, 6.004], [-0.001, 9.887, 7.953], [-0.001, 4.226, 7.953], [2.0, 8.492, 8.018], [-2.002, 8.492, 8.018], [-0.002, 11.348, 9.848], [-0.002, 5.688, 9.848], [1.999, 7.103, 10.045], [-2.004, 7.103, 10.045], [-0.005, 10.034, 11.872], [-0.005, 4.374, 11.872], [-0.006, 7.233, 12.834], [-0.006, 1.573, 12.834], [1.995, 4.381, 14.169], [-2.007, 4.381, 14.169], [-2.007, 7.137, 15.066], [1.995, 7.137, 15.066], [-0.006, 2.874, 15.682], [-0.006, 8.535, 15.682], [-0.006, 5.698, 16.819], [-0.006, 11.358, 16.819], [1.994, 8.509, 17.936], [-2.008, 8.509, 17.936], [1.994, 5.745, 19.061], [-2.008, 5.745, 19.061], [-0.007, 9.969, 19.654], [-0.007, 4.309, 19.654], [-0.007, 7.204, 20.775], [-0.007, 1.544, 20.775], [-2.009, 4.353, 21.904], [1.994, 4.353, 21.904]]}}, {"contact_face": "(010)", "contact_strains_percent": [-0.0, -1.7], "area_angstrom2": 45.3, "formula": "Be24Gd16Si12Te28", "electron_barrier_eV": 1.4, "hole_barrier_eV": 1.01, "interface_energy_J_per_m2": -0.52, "rough_electron_barriers_at_the_semiconductors_upper_and_lower_faces_from_the_field_in_its_middle_eV": [1.27, 1.53], "k_mesh": [6, 4, 1], "largest_force_eV_per_angstrom": 0.113, "relaxation_settled": true, "thickest_mixed_layer_angstrom": 0.0, "contact_atoms": 28, "contact_atoms_over_3.6_angstrom_from_the_semiconductors": 18, "structure_from_the_learned_potential": {"lattice_angstrom": [[0.0, 5.66, 0.0], [-8.005, 0.0, 0.0], [1.662, -0.1, 41.306]], "species": ["Gd", "Gd", "Si", "Si", "Gd", "Gd", "Te", "Te", "Te", "Be", "Te", "Be", "Te", "Te", "Be", "Be", "Be", "Be", "Te", "Te", "Te", "Te", "Be", "Be", "Te", "Te", "Be", "Be", "Te", "Te", "Be", "Be", "Te", "Te", "Be", "Be", "Te", "Te", "Be", "Be", "Te", "Te", "Be", "Be", "Te", "Te", "Be", "Be", "Te", "Te", "Be", "Be", "Be", "Be", "Te", "Te", "Te", "Te", "Gd", "Gd", "Gd", "Gd", "Si", "Si", "Si", "Si", "Gd", "Gd", "Gd", "Si", "Si", "Gd", "Si", "Gd", "Gd", "Si", "Gd", "Si", "Si", "Gd"], "cartesian_positions_angstrom": [[-2.156, 2.591, -17.154], [-6.145, 1.13, -17.098], [-1.008, 5.351, -17.016], [-5.017, 4.012, -17.01], [-7.27, 4.052, -14.972], [-3.306, 5.249, -14.942], [-1.905, 2.284, -14.25], [-5.949, 1.255, -14.095], [-4.034, 4.277, -12.021], [-5.999, 2.79, -11.976], [-7.984, 4.271, -11.971], [-2.011, 2.946, -11.882], [-2.002, 1.384, -10.026], [-5.99, 1.422, -9.984], [-4.019, 5.66, -9.993], [-7.969, 5.686, -9.974], [-2.001, 2.816, -8.012], [-6.0, 2.846, -7.985], [-3.996, 4.241, -8.006], [-0.001, 4.243, -8.004], [-6.004, 1.415, -6.004], [-2.001, 1.415, -6.004], [-4.002, 0.0, -6.004], [0.0, 0.0, -6.004], [-4.002, 4.245, -4.002], [0.0, 4.245, -4.002], [-2.001, 2.83, -4.002], [-6.004, 2.83, -4.002], [-2.001, 1.415, -2.001], [-6.004, 1.415, -2.001], [0.0, 0.0, -2.001], [-4.002, 0.0, -2.001], [0.0, 4.245, 0.0], [-4.002, 4.245, 0.0], [-6.004, 2.83, 0.0], [-2.001, 2.83, 0.0], [-6.004, 1.415, 2.001], [-2.001, 1.415, 2.001], [-4.002, 0.0, 2.001], [0.0, 0.0, 2.001], [-4.002, 4.245, 4.002], [0.0, 4.245, 4.002], [-2.001, 2.83, 4.002], [-6.004, 2.83, 4.002], [-2.001, 1.415, 6.004], [-6.004, 1.415, 6.004], [0.0, 0.0, 6.004], [-4.002, 0.0, 6.004], [-4.003, 4.233, 8.0], [-0.002, 4.219, 8.009], [-5.99, 2.85, 7.962], [-2.008, 2.823, 7.999], [-7.987, 5.688, 9.92], [-4.029, 5.608, 9.978], [-6.03, 1.488, 9.991], [-2.031, 1.391, 10.018], [-3.666, 4.25, 12.114], [-7.673, 4.854, 12.246], [-0.569, 2.139, 12.67], [-4.538, 1.333, 12.706], [-5.65, 3.97, 14.609], [-1.71, 5.206, 14.616], [-2.675, 2.293, 14.724], [-6.666, 1.263, 14.753], [-7.384, 5.315, 16.548], [-3.38, 3.858, 16.567], [-0.496, 2.51, 16.597], [-4.485, 0.999, 16.598], [-5.637, 3.83, 18.492], [-2.759, 2.456, 18.534], [-6.764, 1.049, 18.531], [-1.631, 5.336, 18.5], [-3.382, 3.903, 20.406], [-4.504, 1.0, 20.433], [-0.502, 2.502, 20.433], [-7.382, 5.262, 20.41], [-5.624, 3.825, 22.367], [-2.771, 2.478, 22.348], [-6.762, 1.026, 22.363], [-1.629, 5.342, 22.372]]}, "structure_relaxed_in_r2scan": {"lattice_angstrom": [[0.0, 5.66, 0.0], [-8.005, 0.0, 0.0], [1.672, -0.089, 41.45]], "species": ["Gd", "Gd", "Si", "Si", "Gd", "Gd", "Te", "Te", "Te", "Be", "Te", "Be", "Te", "Te", "Be", "Be", "Be", "Be", "Te", "Te", "Te", "Te", "Be", "Be", "Te", "Te", "Be", "Be", "Te", "Te", "Be", "Be", "Te", "Te", "Be", "Be", "Te", "Te", "Be", "Be", "Te", "Te", "Be", "Be", "Te", "Te", "Be", "Be", "Te", "Te", "Be", "Be", "Be", "Be", "Te", "Te", "Te", "Te", "Gd", "Gd", "Gd", "Gd", "Si", "Si", "Si", "Si", "Gd", "Gd", "Gd", "Si", "Si", "Gd", "Si", "Gd", "Gd", "Si", "Gd", "Si", "Si", "Gd"], "cartesian_positions_angstrom": [[-2.181, 2.585, -17.185], [-6.181, 1.138, -17.115], [-0.989, 5.352, -17.058], [-5.006, 4.014, -17.048], [-7.269, 4.065, -15.0], [-3.294, 5.232, -14.986], [-1.88, 2.294, -14.246], [-5.93, 1.258, -14.081], [-4.037, 4.273, -11.989], [-6.003, 2.781, -11.983], [-7.991, 4.275, -11.935], [-2.014, 2.96, -11.885], [-2.003, 1.388, -10.022], [-5.993, 1.429, -9.974], [-4.024, 5.663, -9.99], [-7.97, 5.686, -9.968], [-2.002, 2.817, -8.02], [-6.001, 2.849, -7.991], [-3.996, 4.244, -7.995], [-0.003, 4.246, -7.991], [-6.004, 1.415, -6.004], [-2.001, 1.415, -6.004], [-4.002, 0.0, -6.004], [0.0, 0.0, -6.004], [-4.002, 4.245, -4.002], [0.0, 4.245, -4.002], [-2.001, 2.83, -4.002], [-6.004, 2.83, -4.002], [-2.001, 1.415, -2.001], [-6.004, 1.415, -2.001], [0.0, 0.0, -2.001], [-4.002, 0.0, -2.001], [0.0, 4.245, 0.0], [-4.002, 4.245, 0.0], [-6.004, 2.83, 0.0], [-2.001, 2.83, 0.0], [-6.004, 1.415, 2.001], [-2.001, 1.415, 2.001], [-4.002, 0.0, 2.001], [0.0, 0.0, 2.001], [-4.002, 4.245, 4.002], [0.0, 4.245, 4.002], [-2.001, 2.83, 4.002], [-6.004, 2.83, 4.002], [-2.001, 1.415, 6.004], [-6.004, 1.415, 6.004], [0.0, 0.0, 6.004], [-4.002, 0.0, 6.004], [-3.982, 4.236, 7.979], [0.013, 4.219, 7.99], [-5.97, 2.857, 7.956], [-1.991, 2.82, 8.0], [-7.952, 5.701, 9.902], [-3.991, 5.594, 9.97], [-5.996, 1.49, 9.94], [-2.001, 1.377, 9.974], [-3.58, 4.225, 12.068], [-7.593, 4.889, 12.212], [-0.669, 2.202, 12.695], [-4.623, 1.291, 12.724], [-5.612, 3.951, 14.625], [-1.67, 5.255, 14.63], [-2.772, 2.342, 14.748], [-6.754, 1.245, 14.776], [-7.379, 5.303, 16.6], [-3.379, 3.896, 16.62], [-0.542, 2.54, 16.605], [-4.537, 0.994, 16.609], [-5.648, 3.829, 18.54], [-2.797, 2.451, 18.59], [-6.807, 1.062, 18.591], [-1.64, 5.35, 18.546], [-3.373, 3.92, 20.458], [-4.52, 0.996, 20.505], [-0.521, 2.513, 20.506], [-7.368, 5.252, 20.458], [-5.628, 3.823, 22.436], [-2.807, 2.478, 22.431], [-6.799, 1.029, 22.43], [-1.626, 5.355, 22.454]]}}], "notes_on_the_results": {"notes": ["in cells 1 and 2 the two interfaces together are rich in the semiconductor's anions, as the search could choose among a face's endings and add atoms; a real contact with fewer to draw on could have another barrier", "a negative interface energy may mean that the two crystals gain by reacting, or may come from where a free chemical potential was put in its range. The barrier is that of the arrangements found, and another search could give a different one", "the search could add or remove atoms at the chemical potentials given, as if from a reservoir, and the interface energy includes what that gained; had the two crystals been their only source, with pure elements left over, the same cells would give 0.25 J/m², or less if those elements reacted in turn"]}, "run_times": ["structure search with the learned potential PET-MAD, 4 runs (76 to 169 atoms): 299 to 685 s each on 16 vCPUs (AMD EPYC).", "r²SCAN relaxation in our DFT code, 2 runs (76 to 80 atoms): 95 to 118 s each on 16 vCPUs (AMD EPYC).", "r²SCAN single point in our DFT code, 2 runs (76 to 80 atoms): 176 to 294 s each on 16 vCPUs (AMD EPYC)."]}